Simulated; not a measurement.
{"step": "Ru(C2H5)Cp(CO)2* → Ru(C2H4)Cp(CO)2* + H*", "covered_by": "C2H5*, 7 in the cell, or 4.1 a nm²", "abbreviations": {"Cp": "cyclopentadienyl, C5H5"}, "face": "Ru(10-15)", "about": "Part of a network of reactions for the thermal atomic layer deposition of Ru on itself. The slab was cut from the crystal at rev-vdW-DF2's lattice (a = 2.711, c = 4.276 Å), and is 7.2 Å thick, with its lowest 50% of atoms held. It has narrow (0001) terraces, between steps of both close-packed sorts. In rev-vdW-DF2's tests of this slab with Cl, CO and an adatom, a finer k-mesh than the energies' moved an energy of adsorption by up to 0.01 eV (0.6%), a wider cell (where the site was the same) by 0.01 eV (0.6%), and more held layers by 0.13 eV (7.0%), where the percentages are of those energies' mean size.", "method": "Plane-wave PAW DFT in our DFT code. rev-vdW-DF2 made the structures and vibrations, from starts that learned potentials proposed, and r²SCAN+rVV10, optB88-vdW and RPBE are single points on those structures. optB88-vdW is close kin to rev-vdW-DF2, so their agreement shows little. RPBE has no dispersion, so it binds large fragments too weakly, to the slab and to each other. A star marks what is adsorbed. Energies are electronic, with no zero-point energy unless they say so. PET-MAD ran with D3 dispersion. The slab is Ru100, with its lowest 50 atoms held, in a cell of 1.69 nm² by 25 Å, with a dipole correction. Its k-mesh is 2×2 shifted for structures and 2×2 shifted for energies, which are extrapolated from a Gaussian smearing of 0.2 eV. Each energy had a search for lower electronic states. rev-vdW-DF2's also tested for a magnet, and the other methods have spin only where it found one. In a bond or a structure the slab's atoms are marked (s) and the layer's (l), and z is from the slab's highest atom under the layer alone. Atoms count as bonded within 1.22 times the sum of their covalent radii plus 0.1 Å, and hollows of different stacking aren't told apart. Wavenumbers are with the slab held still, so by the reduced mass the stretch of a bond to one of its atoms is too low, by up to about half where that atom is much the lighter. The layer is held still too, so the stretch of a heavy atom's bond to one of its light atoms can be several times too low. The layer's copies are spectators, and whatever the equation names is added to them. Every structure has that same count, which stay whole on the slab but are arranged anew, and its energy is taken against the layer alone, as its own search arranged it, which needn't be the lowest way. What is added can squeeze the spectators into the rest of a small cell, which can cost more than on a wide face at this coverage. Only a metal atom that is added, bare or in a complex, may bond to spectators, and not if one of its ligands is their like. Any other bond to one counts as another species, and so as another step. Whether such a layer would form, or last at a process's temperature, isn't tested here. Each reactant and product is at its lowest found, in a cell of its own with the whole layer. But Ru(C2H5)Cp(CO)2* was sought by landing the free molecule, so a lower form may lie behind a barrier. A path may pass through such a form, and the values still count from the given one.", "the_layer_alone_in_rev-vdW-DF2": {"copies_by_their_bonds": {"C to 2 Ru; H to 1 Ru": 5, "C to 1 Ru": 2}}, "search": "The learned potential PET-MAD began 18 scans and 40 guesses with the bonds half made, tried tops in 80 further arrangements of the spectators, and refined the lowest. Another search began from a low pose of Ru(C2H5)Cp(CO)2* that DFT had relaxed. DFT tried only the lowest few paths, and a lower one may exist. Moves between sites, of the spectators too, are taken to be faster than the step.", "known_errors": ["Against 15 barriers of small molecules on Ru, Rh, Ir and NiAl, derived from measurements (three are those of functionals that match molecular beams, one of them RPBE), the mean absolute error was 0.41 eV (46% of the mean size) in rev-vdW-DF2, 0.50 (55%) in r²SCAN+rVV10, 0.35 (39%) in optB88-vdW and 0.16 (18%) in RPBE. On average rev-vdW-DF2 put the 7 from the gas 0.56 eV (77%) too low, the 5 splittings on the surface 0.29 eV (31%) too low and the 3 recombinations 0.28 eV (22%) too high. In rev-vdW-DF2, 29 differences between them of over 0.2 eV (0.87 on average) were 58% off, and 86% had the right sign. So rev-vdW-DF2 missed our pass mark (0.2 eV and 25%, with differences under 50% off and 85% right in sign). RPBE met it. Trends between faces are barely tested. No measured case had a halogen, a precursor or a large ligand, or was on Mo or a silicide.", "In all 26 whole reactions that were checked against tabulated enthalpies (of metal halides, carbonyls and RuO₄), all four methods put the way from the gaseous precursor to the film too far uphill, by a mean 1.6 to 1.9 eV a molecule (47% to 57% of the mean size). Their spread doesn't show this error, and how it's shared among the steps is unknown.", "That check is of clean faces. Among spectators only two values were checked, water's binding among O on Ru and CO's barrier to burning among O on Rh (with 0.44 of a layer, against the measured 0.5), and the mean absolute error was 0.18 eV (20% of the mean size) in rev-vdW-DF2, 0.33 (37%) in r²SCAN+rVV10, 0.18 (21%) in optB88-vdW and 0.27 (30%) in RPBE. These are too few for a pass.", "A lower arrangement may exist. A fragment that is no step's reactant has seldom had such a start.", "Of 161 random states and tops on covered faces, a search twice as long from another seed found one lower by over 0.1 eV for 29 (18%), by 1.12 eV at most, and only a higher one for 25. It found one for 1 of the 2 that had none.", "In 14 random cases with no spin in the narrower cells, VASP's r²SCAN+rVV10 gave the saddles' heights over their two ends within 0.008 eV of this program's on average (1.0% of their mean size), and 0.04 eV at worst."], "outcome": "The top is a saddle that was converged on DFT's forces, with a negative curvature along its mode. DFT relaxations from its two sides gave the structures before and after it. Those could stop at 0.05 eV/Å, so either may be a shelf and no true minimum.", "top_above_the_reactants_eV": {"covered": {"rev-vdW-DF2": 1.1, "r²SCAN+rVV10": 1.13, "optB88-vdW": 1.06, "RPBE": 1.23, "range": "0.17 eV, 15% of their mean size (0.07 eV without RPBE)"}}, "top_above_the_free_molecule_eV": {"covered": {"rev-vdW-DF2": -0.92, "r²SCAN+rVV10": -1.37, "optB88-vdW": -0.86, "RPBE": 2.28, "range": "3.65 eV, 269% of their mean size (0.51 eV without RPBE)", "signs": "differ, but only by RPBE's"}, "clean": {"rev-vdW-DF2": -2.29, "r²SCAN+rVV10": -2.82, "optB88-vdW": -2.09, "RPBE": 0.53}}, "rise_of_the_top_from_the_clean_face_eV": {"rev-vdW-DF2": 1.37, "r²SCAN+rVV10": 1.46, "optB88-vdW": 1.23, "RPBE": 1.75, "range": "0.52 eV, 36% of their mean size (0.23 eV without RPBE)", "signs": "agree"}, "rates": {"about": "By transition-state theory, at kT/h over the highest in free energy of the top and the two sides, with no tunnelling, diffusion or count of equivalent paths. Where two fragments meet, a constant is per site, and is to be multiplied by both coverages. The adsorbate's atoms vibrate harmonically on a rigid slab, with imaginary modes and those under 50 cm⁻¹ raised to that, which understates the entropy of what is loosely bound. They leave out the layer's own vibrations and the entropy of its arrangements. The products apart have no energy here, so no rise to them is counted.", "°C": [200, 300, 400], "forward": {"rev-vdW-DF2_zero_point_change_to_the_top_eV": -0.1, "rev-vdW-DF2_prefactor_over_the_top_at_300_°C_per_s": "7.1e+12", "log10_rate_constant_per_s": {"rev-vdW-DF2": [2.2, 4.1, 5.4], "r²SCAN+rVV10": [1.8, 3.8, 5.2], "optB88-vdW": [2.6, 4.5, 5.8], "RPBE": [0.8, 2.9, 4.4], "range": [1.8, 1.6, 1.4], "range_without_RPBE": [0.8, 0.7, 0.6]}}, "from_the_gas": {"about": "Of an ideal gas that is trapped at every collision, and then either leaves or takes this step, on 15 sites a nm². It assumes a free way to where the path begins, which may be a ready hole in the layer, so the real chance may be orders of magnitude lower.", "collisions_per_site_and_s_at_10_Pa": [5100.0, 4600.0, 4300.0], "log10_chance_per_collision_if_the_way_in_is_free": {"rev-vdW-DF2": [0.0, 0.0, -0.1], "r²SCAN+rVV10": [0.0, 0.0, 0.0], "optB88-vdW": [0.0, 0.0, -0.1], "RPBE": [-30.0, -26.0, -23.1], "range": [30.0, 26.0, 23.1], "range_without_RPBE": [0.0, 0.0, 0.1]}}}, "in_rev-vdW-DF2": {"apart": {"Ru(C2H5)Cp(CO)2*": "Ru to 2 Ru; C to 1 Ru (×2); H to 1 Ru; C to 3 Ru; O to 1 Ru (×2)"}, "along_the_path": {"before": {"eV_against_the_top_on_the_structures_mesh": -1.1, "parting_C5–H7_Å": 1.11, "bonded": "Ru to 2 Ru; C to 1 Ru (×2); H to 1 Ru; C to 3 Ru; O to 1 Ru (×2)"}, "top": {"eV_against_the_top_on_the_structures_mesh": 0.0, "parting_C5–H7_Å": 1.53, "bonded": "Ru to 2 Ru; C to 1 Ru (×2); H to 2 Ru; C to 3 Ru; O to 1 Ru (×2)"}, "after": {"eV_against_the_top_on_the_structures_mesh": -0.75, "parting_C5–H7_Å": 2.62, "bonded": "Ru to 2 Ru; C to 1 Ru (×2); H to 2 Ru; C to 3 Ru; O to 1 Ru (×2)"}}, "at_the_top": {"bonds_to_the_slab_Å": {"Ru1–Ru(s)": [2.66, 2.85], "C5–Ru(s)": [2.37], "H7–Ru(s)": [1.72, 1.89], "C19–Ru(s)": [2.08, 2.25, 2.29], "O20–Ru(s)": [2.23], "C21–Ru(s)": [1.96], "O22–Ru(s)": [2.24]}, "own_bonds_Å": {"Ru1–C2": 2.17, "C2–C5": 1.48, "Ru1–C9": 2.25, "Ru1–C11": 2.29, "C9–C11": 1.43, "Ru1–C13": 2.33, "C11–C13": 1.43, "Ru1–C15": 2.29, "C13–C15": 1.42, "Ru1–C17": 2.25, "C9–C17": 1.43, "C15–C17": 1.44, "Ru1–C19": 2.02, "C19–O20": 1.26, "Ru1–C21": 2.0, "C21–O22": 1.23}, "bader_charge_e": -1.05, "bader_charges_e": {"Ru1": 0.7, "C2": -0.13, "C5": -0.13, "C9": -0.09, "C11": -0.1, "C13": -0.08, "C15": -0.1, "C17": -0.11, "C19": 0.36, "O20": -1.09, "C21": 0.57, "O22": -1.14}, "work_function_eV": {"the_layer_alone": 4.06, "with_it": 3.77}, "wavenumbers_cm-1": "814i 54 61 64 88 115 129 135 163 175 211 244 280 288 296 313 318 324 382 403 446 459 499 512 567 572 578 597 744 786 795 811 814 817 835 878 890 987 1001 1018 1038 1042 1046 1052 1107 1109 1218 1243 1339 1340 1378 1383 1396 1402 1416 1480 1613 2879 2887 2927 2971 3131 3134 3146 3148 3157", "to_the_nearest_spectators_Å": ["H7–H(l) 1.83", "O20–H(l) 2.32", "H6–H(l) 2.35"], "structure_Å": "Ru1 0.00 0.00 2.33; C2 -0.64 -2.06 2.13; H3 -1.08 -2.29 3.12; H4 -1.42 -2.19 1.36; C5 0.57 -2.86 1.85; H6 0.39 -3.85 1.38; H7 1.87 -2.53 1.13; H8 1.21 -2.98 2.74; C9 -0.71 1.45 3.90; H10 -1.48 2.19 3.67; C11 0.70 1.63 3.77; H12 1.20 2.52 3.40; C13 1.35 0.43 4.18; H14 2.42 0.25 4.17; C15 0.34 -0.51 4.53; H16 0.51 -1.53 4.88; C17 -0.94 0.12 4.37; H18 -1.91 -0.33 4.56; C19 1.59 0.37 1.14; O20 2.70 0.92 1.33; C21 -1.52 0.28 1.05; O22 -2.70 -0.08 1.05; Ru(s) 1.13 -1.37 0.10; Ru(s) -0.15 1.10 -0.09; Ru(s) 2.60 -3.74 -0.13; Ru(s) 2.50 0.90 -0.89; Ru(s) -3.37 -0.70 -1.00; H(l) 3.19 -3.69 1.63; H(l) 2.33 3.21 1.46; H(l) -1.56 -5.08 1.83"}}, "notes": ["Ru(C2H5)Cp(CO)2* is bound differently on the clean face (Ru to 4 Ru; C to 1 Ru (×4); O to 1 Ru (×2); C to 3 Ru), so the two faces' values are of unlike states.", "In RPBE the reactant lies above the free molecule at this structure, so barriers and rates from that state mean little there."], "doubts": ["The barrier to getting through the layer from the gas has no estimate here, and may be what limits this step."], "run_times": ["a search for a fragment's layers with the learned potential PET-MAD (219 atoms): 9,233 s on 16 vCPUs (Intel Xeon).", "anneals by molecular dynamics, and relaxations with a learned potential, and not DFT (149 atoms): 140 s on one shared H100.", "relaxations with a learned potential, and not DFT (149 atoms): 4 s on one shared H100.", "rev-vdW-DF2 relaxation of a slab in our DFT code, 4 runs (149 atoms): 444 to 847 s each on 16 vCPUs (AMD EPYC, Intel Xeon).", "rev-vdW-DF2 single point on a slab in our DFT code, with a search for lower electronic states, 3 runs (149 to 171 atoms): 68 to 743 s each on 16 vCPUs (AMD EPYC, Intel Xeon).", "a search for a fragment's poses with the learned potential PET-MAD (122 atoms): 2,779 s on 16 vCPUs (AMD EPYC).", "a search for a step's saddles with the learned potential PET-MAD, 3 runs (122 to 171 atoms): 2,142 to 4,590 s each on 16 vCPUs (AMD EPYC, Intel Xeon).", "a search for a fragment's poses among spectators with the learned potential PET-MAD (171 atoms): 3,021 s on 16 vCPUs (AMD EPYC).", "rev-vdW-DF2 search for a saddle and its ends in our DFT code, with the learned potential PET-MAD choosing the steps, 2 runs (171 atoms): 2,543 to 2,706 s each on 16 vCPUs (AMD EPYC, Intel Xeon).", "r²SCAN+rVV10 single point on a slab in our DFT code, with a search for lower electronic states, 2 runs (149 to 171 atoms): 297 to 407 s each on 16 vCPUs (AMD EPYC).", "optB88-vdW single point on a slab in our DFT code, with a search for lower electronic states, 2 runs (149 to 171 atoms): 133 to 304 s each on 16 vCPUs (Intel Xeon).", "RPBE single point on a slab in our DFT code, with a search for lower electronic states, 2 runs (149 to 171 atoms): 66 to 76 s each on 16 vCPUs (AMD EPYC).", "rev-vdW-DF2 force constants of an adsorbate by finite differences in our DFT code, 4 runs (171 atoms): 1,254 to 2,858 s each on 16 vCPUs (AMD EPYC, Intel Xeon)."]}